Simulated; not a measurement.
{"formula": "Li3BiO4", "space_group": "P4_2/mnm", "property": "spin–orbit splittings at the band edges", "method": {"name": "r²SCAN with spin–orbit coupling", "program": "dft", "known_error": "In our tests on 11 semiconductors with no atom heavier than tellurium, r²SCAN's split-off energies were typically 5% under the measured ones (in Carrier and Wei, arXiv:cond-mat/0403409), while its gaps are usually too narrow, and its spin splittings have had only one test against measurement (Sakano et al., arXiv:1205.3005)."}, "notes": ["The bands, and so the gap, were made self-consistent with spin–orbit coupling, with no atom moved.", "The crystal has an inversion, which with time reversal keeps every level twofold, so no band's spins are split.", "Coordinates of k are in the reciprocal axes of the conventional cell.", "The remaining notes are on the crystal's structure and ground state.", "The gap in r²SCAN is typically 20 to 30% too narrow, by our tests."], "values": {"r²SCAN_gap_without_the_coupling_eV": 1.8, "r²SCAN_gap_with_the_coupling_eV": 1.83, "valence_top_at": "near k = (0.29, 0.29, 0.35)", "conduction_bottom_at": "Γ", "valence_spin_splitting_meV": 0, "valence_spin_splitting_coefficient_α_eV_Å": 0, "conduction_spin_splitting_meV": 0, "conduction_spin_splitting_coefficient_α_eV_Å": 0}, "structure": {"cell": {"a": 8.711, "c": 4.233}, "sites": [["Li", "4f", 0.131, 0.131, 0], ["Li", "8i", 0.1028, 0.6121, 0], ["Bi", "4f", 0.3661, 0.3661, 0], ["O", "4g", 0.1242, 0.8758, 0], ["O", "4g", 0.3878, 0.6122, 0], ["O", "8i", 0.1329, 0.379, 0]], "relaxed_in": "r²SCAN", "starting_structure": "a calculated one from the Materials Project"}, "ground_state": {"method": "r²SCAN", "program": "dft", "energy_above_hull_meV_per_atom": 0, "magnetic_order": "none"}, "notes_on_the_results": {"notes": ["Without the coupling, neither edge is a threefold level that lies clear of the other bands, so no split-off energy is given."]}, "run_times": {"this_property": ["r²SCAN+SOC single point with band energies (32 atoms, 32 k-points, with a search for the band edges over many further k-points): 27 s on 16 vCPUs (AMD EPYC)."]}}